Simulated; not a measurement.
{"formula": "Cu2B2Se3S", "space_group": "C2", "property": "band gap", "method": {"name": "HSE06, without phonons or spin–orbit coupling, but for the values that name the coupling", "program": "dft", "known_error": "In our tests on 80 compounds of Cu or Ag, HSE06 missed the measured gap by 0.35 eV on average, and was usually too narrow."}, "structure": {"cell": {"a": 10.737, "b": 5.263, "c": 5.166, "beta": 117.81}, "sites": [["Cu", "4c", 0.1166, 0, 0.8531], ["B", "4c", 0.1214, 0.4779, 0.3818], ["Se", "2a", 0, 0.6847, 0], ["Se", "4c", 0.2494, 0.233, 0.2929], ["S", "2b", 0, 0.29, 0.5]], "relaxed_in": "r²SCAN", "starting_structure": "a calculated one from the Open Quantum Materials Database"}, "values": {"band_gap_eV": 2.36, "gap_type": "direct", "valence_top_at": "Γ", "conduction_bottom_at": "Γ", "least_direct_gap_eV": 2.36, "band_gap_with_spin_orbit_eV": 2.35}, "ground_state": {"method": "r²SCAN", "program": "dft", "energy_above_hull_meV_per_atom": 43, "band_gap_eV": 1.66, "magnetic_order": "none"}, "notes_on_the_results": {"notes": ["The gap with spin–orbit coupling is HSE06's, less the 0.01 eV that the coupling takes from the gap in r²SCAN on this structure."]}, "run_times": {"this_property": ["HSE06 single point with band energies (8 atoms, 75 k-points, bands at 2 k-points): 21 s on 16 vCPUs (AMD EPYC).", "r²SCAN+SOC single point with band energies (8 atoms, 72 k-points, with a search for the band edges over many further k-points): 27 s on 16 vCPUs (AMD EPYC).", "Together these used 13 vCPU-minutes.", "Of these, the runs added for a study of the band edges with spin–orbit coupling (methods run: r²SCAN+SOC) used 7.2 vCPU-minutes.", "A calculation may also rest on runs that weren't added for it."]}}